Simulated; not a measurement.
{"material": "amorphous Mg₀.₅P₀.₅O₁.₀₇N₀.₄₆ on GaN", "family": "amorphous insulators on GaN and silicon carbide", "design": {"channel": "GaN", "host": "P", "guest": "Mg", "share": 0.5, "nitrogen": 0.3}, "what": "one cell of amorphous Mg₀.₅P₀.₅O₁.₀₇N₀.₄₆", "formula": "Mg24N22O51P24", "method": "Quenched from the melt with the learned potential PET-MAD, which also gave the vibrations, and relaxed with its cell in r²SCAN (our DFT code). The gap with vibrations is from one snapshot, so its difference from the gap at rest is noisy. A gap is at Γ. It passes over one filled level for every 20 anions, and up to as many empty ones that are spread over fewer than ten atoms. The optical permittivity is from r²SCAN in VASP.", "check_against_measurements": {"summary": "Barriers for holes were compared with 18 photoemission values from three groups, mostly of simple oxides on GaN. A change of insulator within one group's values was 0.63 eV off, against 1.03 eV for predicting no change, but among the metal oxides alone it was hardly better than predicting no change. Barriers for electrons failed the same check (1.6 eV off, no better than no change), and oxynitrides, the interface's own dipole and the other properties are unchecked.", "properties": {"barrier for holes": {"bar": "missed, with an error in a change of 0.63 eV, where 0.5 was allowed and predicting no change gives 1.03", "least_change_taken_as_resolved": "0.65 eV"}}, "failed": {"barrier for electrons": "an error in a change of 1.63 eV, against a bar of 0.50 and 1.60 for predicting no change"}}, "known_limit": "Against 12 measured cases on GaN and SiC, ten of this method's conduction edges were within about 0.8 eV, as often high as low. MgO's was about 3 eV too low, and that of an oxide of Al and Ti 1.5 eV too high. So a change in the barrier for electrons between insulators was no better than predicting none.", "caveats": ["By our own rule, a cell is partly crystallised if its cations' strongest Bragg peak is over half a perfect crystal's. Glassy ones have 0.15 to 0.4 of it, and some lie between.", "The hybrid's gaps of these glasses can miss those of real films by about 2 eV either way. Silica's is 9.9 eV against a measured 8.9 (Afanas'ev and Stesmans, 2000), and MgO's barriers on GaN are 2.3 eV for holes and 0.1 for electrons, against a measured 1.2 and 2.8 (Supardan and colleagues, 2019)."], "quench_ps": 15.0, "partly_crystallised": false, "density_g_cm3": 2.575, "optical_permittivity_zz": 2.628, "gap_ev": {"r2scan": 4.16, "hse06": 5.132, "dielectric_dependent_pbe0": 7.06, "dielectric_dependent_pbe0_with_vibrations": 6.896}, "cations": {"Mg": {"anions_around": 4.375, "median_bond_angstrom": 2.031}, "P": {"anions_around": 3.958, "median_bond_angstrom": 1.574}}, "largest_force_left_ev_angstrom": 0.052, "structure_from_learned_potential": {"lattice_angstrom": [[11.686, 0.0, 0.0], [0.0, 11.686, 0.0], [0.0, 0.0, 11.686]], "sites_fractional": [["O", 0.2305, 0.3264, 0.9033], ["O", 0.9839, 0.4736, 0.2619], ["O", 0.1398, 0.32, 0.3531], ["O", 0.8919, 0.4739, 0.0726], ["Mg", 0.4386, 0.477, 0.836], ["O", 0.4176, 0.1616, 0.9198], ["Mg", 0.0607, 0.5137, 0.1143], ["O", 0.6164, 0.0693, 0.8085], ["Mg", 0.9469, 0.1584, 0.7845], ["N", 0.3747, 0.9211, 0.423], ["O", 0.5693, 0.379, 0.5992], ["O", 0.8341, 0.4102, 0.8382], ["P", 0.7546, 0.8325, 0.6397], ["N", 0.2223, 0.761, 0.4794], ["Mg", 0.4212, 0.4301, 0.5374], ["O", 0.3522, 0.8131, 0.9805], ["Mg", 0.6894, 0.2612, 0.1678], ["Mg", 0.8487, 0.7286, 0.2645], ["Mg", 0.39, 0.0897, 0.7505], ["Mg", 0.3649, 0.8523, 0.2514], ["P", 0.3574, 0.6606, 0.6646], ["O", 0.8189, 0.4969, 0.602], ["P", 0.6537, 0.9423, 0.8342], ["P", 0.8417, 0.6167, 0.5621], ["O", 0.0407, 0.019, 0.7936], ["Mg", 0.0688, 0.6629, 0.708], ["P", 0.773, 0.0549, 0.996], ["O", 0.2341, 0.6487, 0.699], ["Mg", 0.9676, 0.9643, 0.6299], ["O", 0.4809, 0.1137, 0.1093], ["O", 0.3984, 0.6909, 0.2702], ["P", 0.9117, 0.8845, 0.0663], ["O", 0.0375, 0.8218, 0.7437], ["N", 0.2842, 0.0195, 0.0311], ["O", 0.7002, 0.1583, 0.0335], ["O", 0.8882, 0.2879, 0.4951], ["P", 0.5177, 0.8601, 0.6666], ["Mg", 0.7273, 0.37, 0.5345], ["N", 0.3778, 0.3816, 0.7029], ["N", 0.625, 0.8198, 0.5855], ["O", 0.2065, 0.8174, 0.2148], ["O", 0.4344, 0.6336, 0.768], ["P", 0.9558, 0.4184, 0.7954], ["P", 0.2891, 0.9161, 0.9337], ["N", 0.5972, 0.652, 0.3293], ["O", 0.0197, 0.7288, 0.2966], ["O", 0.9729, 0.6436, 0.5615], ["N", 0.8288, 0.3255, 0.2359], ["O", 0.2358, 0.1492, 0.6843], ["N", 0.4921, 0.5179, 0.1754], ["N", 0.6864, 0.9434, 0.968], ["Mg", 0.2991, 0.2517, 0.2914], ["P", 0.2724, 0.3507, 0.0217], ["N", 0.9414, 0.873, 0.935], ["O", 0.8793, 0.1141, 0.6302], ["O", 0.7091, 0.1892, 0.534], ["N", 0.4428, 0.1252, 0.329], ["O", 0.3293, 0.9572, 0.8206], ["N", 0.0236, 0.887, 0.1477], ["P", 0.4994, 0.323, 0.6988], ["P", 0.339, 0.0491, 0.383], ["Mg", 0.9658, 0.3169, 0.3461], ["P", 0.7043, 0.5655, 0.3534], ["N", 0.6131, 0.3682, 0.0481], ["P", 0.3646, 0.1315, 0.0357], ["O", 0.5139, 0.9382, 0.2206], ["Mg", 0.2069, 0.3205, 0.7223], ["O", 0.1776, 0.5336, 0.4005], ["O", 0.3299, 0.3881, 0.4037], ["N", 0.3959, 0.7946, 0.6246], ["O", 0.4914, 0.985, 0.6366], ["N", 0.2803, 0.1312, 0.4728], ["N", 0.7585, 0.9153, 0.7459], ["O", 0.2578, 0.0369, 0.2767], ["P", 0.1991, 0.4065, 0.4348], ["O", 0.0893, 0.673, 0.1026], ["Mg", 0.6709, 0.8507, 0.1314], ["Mg", 0.6622, 0.7921, 0.4164], ["Mg", 0.4867, 0.7258, 0.9246], ["P", 0.0392, 0.9006, 0.8502], ["O", 0.8345, 0.7821, 0.1013], ["N", 0.7836, 0.6493, 0.4408], ["O", 0.6684, 0.4525, 0.4043], ["Mg", 0.6218, 0.095, 0.6398], ["P", 0.2051, 0.0822, 0.5753], ["N", 0.7783, 0.5581, 0.2366], ["Mg", 0.3171, 0.6339, 0.4048], ["O", 0.388, 0.5904, 0.5557], ["O", 0.4935, 0.1952, 0.6719], ["Mg", 0.7553, 0.4464, 0.9775], ["O", 0.6449, 0.1099, 0.2472], ["O", 0.1737, 0.3877, 0.5593], ["O", 0.8412, 0.8732, 0.551], ["Mg", 0.165, 0.982, 0.1558], ["P", 0.8395, 0.1666, 0.5155], ["O", 0.794, 0.6999, 0.6628], ["Mg", 0.5847, 0.2202, 0.9266], ["O", 0.8433, 0.0996, 0.897], ["N", 0.8462, 0.0057, 0.1035], ["P", 0.5218, 0.0681, 0.2339], ["O", 0.1575, 0.8788, 0.9211], ["O", 0.1994, 0.4283, 0.0938], ["P", 0.3026, 0.8554, 0.5228], ["O", 0.2501, 0.953, 0.6029], ["P", 0.0868, 0.7699, 0.1877], ["O", 0.395, 0.4179, 0.9971], ["O", 0.5396, 0.557, 0.9569], ["O", 0.0807, 0.0642, 0.5509], ["Mg", 0.7951, 0.0193, 0.2793], ["N", 0.0254, 0.3128, 0.7652], ["P", 0.5204, 0.4656, 0.0553], ["Mg", 0.082, 0.6699, 0.4376], ["O", 0.7412, 0.863, 0.2915], ["O", 0.5505, 0.7279, 0.1209], ["O", 0.5657, 0.344, 0.8121], ["P", 0.5135, 0.6448, 0.2187], ["O", 0.0041, 0.5376, 0.7957], ["N", 0.5511, 0.848, 0.8032], ["N", 0.3029, 0.2382, 0.1009], ["O", 0.8636, 0.0916, 0.4119], ["P", 0.8633, 0.4511, 0.2044]]}, "structure_after_r2scan": {"lattice_angstrom": [[11.614, -0.295, -0.028], [-0.295, 11.743, -0.063], [-0.028, -0.063, 11.597]], "sites_fractional": [["O", 0.228, 0.3166, 0.9006], ["O", 0.9863, 0.4836, 0.2721], ["O", 0.1331, 0.3101, 0.3471], ["O", 0.9007, 0.4788, 0.0779], ["Mg", 0.4492, 0.48, 0.829], ["O", 0.4252, 0.1608, 0.9206], ["Mg", 0.071, 0.5158, 0.1211], ["O", 0.6295, 0.071, 0.8029], ["Mg", 0.9544, 0.1558, 0.7853], ["N", 0.3559, 0.9205, 0.4147], ["O", 0.568, 0.3689, 0.5889], ["O", 0.8387, 0.399, 0.8426], ["P", 0.7522, 0.8313, 0.6418], ["N", 0.2137, 0.7482, 0.4804], ["Mg", 0.4219, 0.4256, 0.5318], ["O", 0.3465, 0.8103, 0.9861], ["Mg", 0.6857, 0.266, 0.1661], ["Mg", 0.8448, 0.7365, 0.2655], ["Mg", 0.3871, 0.0869, 0.7554], ["Mg", 0.3711, 0.8429, 0.2451], ["P", 0.356, 0.6565, 0.6619], ["O", 0.8045, 0.4989, 0.6019], ["P", 0.6568, 0.945, 0.8334], ["P", 0.8349, 0.6175, 0.563], ["O", 0.0399, 0.0139, 0.79], ["Mg", 0.0701, 0.6612, 0.7042], ["P", 0.7776, 0.0603, 0.999], ["O", 0.2329, 0.6361, 0.6977], ["Mg", 0.9655, 0.9653, 0.6277], ["O", 0.4852, 0.1241, 0.1156], ["O", 0.3944, 0.6831, 0.2698], ["P", 0.9101, 0.8891, 0.068], ["O", 0.0347, 0.8147, 0.7471], ["N", 0.2908, 0.0172, 0.0384], ["O", 0.707, 0.1636, 0.0327], ["O", 0.8898, 0.2987, 0.503], ["P", 0.5139, 0.8604, 0.665], ["Mg", 0.7236, 0.3679, 0.5231], ["N", 0.3815, 0.379, 0.6999], ["N", 0.6214, 0.8185, 0.5866], ["O", 0.2066, 0.8317, 0.2215], ["O", 0.435, 0.6358, 0.7659], ["P", 0.9598, 0.4134, 0.7955], ["P", 0.2884, 0.9131, 0.9393], ["N", 0.5976, 0.6533, 0.324], ["O", 0.016, 0.7349, 0.2978], ["O", 0.968, 0.6421, 0.5608], ["N", 0.8265, 0.3321, 0.2387], ["O", 0.2313, 0.1393, 0.6977], ["N", 0.4888, 0.5161, 0.1699], ["N", 0.6853, 0.9491, 0.9693], ["Mg", 0.2868, 0.2467, 0.2806], ["P", 0.274, 0.3478, 0.0174], ["N", 0.9372, 0.8757, 0.9364], ["O", 0.8837, 0.117, 0.6284], ["O", 0.7123, 0.185, 0.5289], ["N", 0.4482, 0.1213, 0.3352], ["O", 0.3317, 0.952, 0.8257], ["N", 0.0244, 0.8907, 0.1488], ["P", 0.5007, 0.3212, 0.6956], ["P", 0.3362, 0.0546, 0.3891], ["Mg", 0.9607, 0.3128, 0.3467], ["P", 0.7001, 0.5665, 0.3495], ["N", 0.6149, 0.372, 0.0441], ["P", 0.3705, 0.1336, 0.0374], ["O", 0.5136, 0.9413, 0.2151], ["Mg", 0.2095, 0.3152, 0.7213], ["O", 0.1768, 0.5215, 0.4003], ["O", 0.3277, 0.3807, 0.3958], ["N", 0.3907, 0.7918, 0.6212], ["O", 0.4895, 0.9828, 0.6328], ["N", 0.2971, 0.1286, 0.4944], ["N", 0.7632, 0.9097, 0.7517], ["O", 0.2436, 0.0716, 0.2901], ["P", 0.1981, 0.3957, 0.431], ["O", 0.0956, 0.6778, 0.1081], ["Mg", 0.6678, 0.8566, 0.1331], ["Mg", 0.6648, 0.7923, 0.4189], ["Mg", 0.4827, 0.7287, 0.9257], ["P", 0.0368, 0.8978, 0.8503], ["O", 0.8274, 0.7875, 0.103], ["N", 0.7785, 0.6514, 0.4412], ["O", 0.6583, 0.4531, 0.3972], ["Mg", 0.6166, 0.0989, 0.6353], ["P", 0.2076, 0.0752, 0.5832], ["N", 0.7795, 0.5613, 0.2354], ["Mg", 0.3134, 0.6289, 0.407], ["O", 0.3891, 0.5859, 0.5535], ["O", 0.493, 0.192, 0.6793], ["Mg", 0.7636, 0.4515, 0.9788], ["O", 0.6495, 0.1137, 0.2497], ["O", 0.1757, 0.3736, 0.5556], ["O", 0.8364, 0.8746, 0.5493], ["Mg", 0.1688, 0.9904, 0.1657], ["P", 0.845, 0.1736, 0.5168], ["O", 0.7902, 0.7014, 0.6632], ["Mg", 0.595, 0.2243, 0.9188], ["O", 0.8533, 0.1029, 0.9021], ["N", 0.8491, 0.0102, 0.1072], ["P", 0.524, 0.0701, 0.2371], ["O", 0.1541, 0.8801, 0.9248], ["O", 0.2027, 0.4247, 0.0903], ["P", 0.2922, 0.8502, 0.5203], ["O", 0.243, 0.9432, 0.6062], ["P", 0.0866, 0.7772, 0.1905], ["O", 0.3973, 0.4165, 0.9877], ["O", 0.5456, 0.5608, 0.9543], ["O", 0.0839, 0.0587, 0.5469], ["Mg", 0.7969, 0.0268, 0.2814], ["N", 0.0295, 0.3124, 0.7625], ["P", 0.5236, 0.4667, 0.0496], ["Mg", 0.0725, 0.6502, 0.4276], ["O", 0.7404, 0.8695, 0.2944], ["O", 0.5428, 0.7306, 0.1195], ["O", 0.5732, 0.35, 0.8061], ["P", 0.5095, 0.6424, 0.2155], ["O", 0.005, 0.5355, 0.7948], ["N", 0.5475, 0.8527, 0.8028], ["N", 0.306, 0.2387, 0.0976], ["O", 0.876, 0.1095, 0.4067], ["P", 0.866, 0.4579, 0.2094]]}, "run_times": ["r²SCAN and HSE06 on the channel's crystal in our DFT code (4 atoms): 11 s on 16 vCPUs (Intel Xeon).", "melt, quench and vibrations of the glass with PET-MAD, 6 runs (121 atoms): 2,279 to 2,844 s each on 4 vCPUs (AMD EPYC).", "r²SCAN relaxation of the glass in our DFT code, 5 runs (121 atoms): 239 to 877 s each on 16 vCPUs (Intel Xeon).", "levels of the glass in our DFT code, once with HSE06 and twice with dielectric-dependent PBE0, 5 runs (121 atoms): 383 to 745 s each on 16 vCPUs (Intel Xeon).", "r²SCAN relaxation of the glass in our DFT code, with no result: 961 s on 16 vCPUs (Intel Xeon).", "melt and quench of the insulator on the channel with PET-MAD, 10 runs (307 atoms): 834 to 2,052 s each on 16 vCPUs (AMD EPYC, Intel Xeon).", "r²SCAN relaxation of the stack in our DFT code, 10 runs (397 atoms): 475 to 2,145 s each on 16 vCPUs (Intel Xeon)."]}